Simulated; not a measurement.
{"material": "amorphous Nb₁O₁.₅₂N₀.₆₅ on monolayer MoTe₂", "family": "amorphous insulators on monolayer channels", "design": {"channel": "MoTe2", "host": "Nb", "guest": null, "share": 0.5, "nitrogen": 0.3}, "what": "one periodic stack of amorphous Nb₁O₁.₅₂N₀.₆₅ and monolayer MoTe₂, with two interfaces", "formula": "Mo12Nb44H8N30O69Te24", "method": "A stack is periodic, with one perfect trigonal prismatic sheet of 12 formula units between the two faces of a film of the insulator. The film was melted and quenched alone by the learned potential PET-MAD, with every mass set to 25 u, and four hydrogens on each face, which extra anions balance (two H₂O in an oxide). Restraints kept it within 21 Å, the anions apart, and each hydrogen on an anion near its face. That potential, with D3's dispersion, laid the sheet on the film and set the stack's height. Then r²SCAN+rVV10 relaxed its atoms for up to about eight steps at Γ, and r²SCAN at one other k-point lined up the sheet and the film's middle by the potentials at their atoms. The insulator's edges are medians over 6 cells of the glass alone, which PET-MAD quenched and r²SCAN relaxed. They are from PBE0 with 1/ε∞ of exact exchange, in one snapshot of PET-MAD's zero-point and 300 K vibrations. The sheet is cut from the 2H crystal, as r²SCAN+rVV10 relaxes that. Its edges are the free sheet's in HSE06, each moved as spin–orbit coupling moves r²SCAN's. The code is our DFT code, but for the crystal, the spin–orbit shifts and the glass's ε∞, which are VASP's.", "check_against_measurements": {"summary": "This method failed its check, against 20 barriers for holes by photoemission on MoS₂ and WS₂ of one or more layers. A change of insulator was 1.31 eV off (root mean square), where 0.5 was allowed and predicting no change gives 1.28. The values were 1.0 eV off, and the worst, one each of TiO₂ and ZnO, 2.5 eV. Three changes of channel on silica were 0.95 eV off, against 0.57. Six conduction edges by internal photoemission were from 0.4 eV too low to 1.4 eV too high. These figures are from before hydrogen was tethered to the anions in the melt. The channel's gap, which the barrier for electrons subtracts, is unchecked, as are the density, the permittivity and the bonds.", "properties": {}}, "caveats": ["The barriers rest on the dipoles of the film's faces, which the potential and the assumed amount of hydrogen set, and the standard errors leave that out. The potential feels no long-range field, and nothing keeps a film unpolarised. So a stack's barriers are for the film's middle, between faces whose own can differ by 2 eV. An insulator that is grown on a sheet may meet it quite differently, and its screening of the sheet's gap isn't included.", "A stack has a gap if r²SCAN gives it over 0.3 eV at its one k-point. The others are averaged in, and the mean is unsound if they are the majority.", "By our own rule, a cell is partly crystallised if its cations' strongest Bragg peak is over half a perfect crystal's. Glassy ones have 0.15 to 0.4 of it, and some lie between.", "The hybrid's gaps of these glasses can miss those of real films by about 2 eV either way. Silica's is 9.9 eV against a measured 8.9 (Afanas'ev and Stesmans, 2000).", "The quick quench leaves defects in some films, such as molecules of water, or silicon with under four anions."], "this_stack": {"electron_barrier_ev": 0.015, "hole_barrier_ev": 2.216, "r2scan_gap_at_one_k_point_ev": 0.958}, "mean_of_all_stacks": {"electron_barrier_ev": -0.351, "hole_barrier_ev": 2.582, "percent_with_a_gap": 81.25}, "partly_crystallised": false, "strongest_bragg_peak_of_the_cations": 0.185, "closest_pair_across_without_hydrogen": {"atoms": "Te–O", "angstrom": 3.21}, "hydrogens_on_no_anion": 0, "oxygens_with_two_or_more_hydrogens": 0, "quench_ps": 14.1, "structure_from_learned_potential": {"lattice_angstrom": [[12.271, 0.0, 0.0], [-6.135, 10.627, 0.0], [0.0, 0.0, 26.669]], "sites_fractional": [["Mo", 0.1645, 0.6741, 0.0557], ["Te", 0.8303, 0.3402, 0.988], ["Te", 0.8306, 0.3403, 0.1227], ["Mo", 0.3323, 0.0069, 0.0555], ["Te", 0.9979, 0.6734, 0.9882], ["Te", 0.9981, 0.6743, 0.1232], ["Mo", 0.1658, 0.1738, 0.0544], ["Te", 0.8301, 0.8386, 0.9886], ["Te", 0.8324, 0.8412, 0.1236], ["Mo", 0.3294, 0.5047, 0.057], ["Te", 0.9966, 0.1721, 0.9875], ["Te", 0.9995, 0.172, 0.1213], ["Mo", 0.4983, 0.8405, 0.0571], ["Te", 0.1653, 0.5068, 0.9885], ["Te", 0.1618, 0.5065, 0.1228], ["Mo", 0.4983, 0.3397, 0.0556], ["Te", 0.165, 0.0055, 0.988], ["Te", 0.1653, 0.0085, 0.1222], ["Mo", 0.6653, 0.6738, 0.0571], ["Te", 0.3321, 0.3408, 0.9884], ["Te", 0.3315, 0.3376, 0.1228], ["Mo", 0.8303, 0.0055, 0.0554], ["Te", 0.4963, 0.6709, 0.9912], ["Te", 0.4971, 0.6725, 0.1246], ["Mo", 0.6645, 0.1734, 0.0557], ["Te", 0.333, 0.8398, 0.9887], ["Te", 0.3306, 0.8403, 0.1235], ["Mo", 0.8316, 0.5073, 0.0557], ["Te", 0.4985, 0.1732, 0.988], ["Te", 0.498, 0.1732, 0.1231], ["Mo", 0.9977, 0.8401, 0.0557], ["Te", 0.6649, 0.508, 0.9887], ["Te", 0.6645, 0.5059, 0.1234], ["Mo", 0.9968, 0.3396, 0.0549], ["Te", 0.6635, 0.006, 0.9888], ["Te", 0.6663, 0.0079, 0.1236], ["Nb", 0.3255, 0.5475, 0.8364], ["N", 0.1477, 0.1512, 0.5952], ["Nb", 0.639, 0.8582, 0.3038], ["Nb", 0.9861, 0.0199, 0.557], ["O", 0.572, 0.4052, 0.3381], ["Nb", 0.012, 0.243, 0.7253], ["O", 0.6711, 0.3443, 0.5263], ["O", 0.3469, 0.5505, 0.4631], ["Nb", 0.7432, 0.9198, 0.4346], ["Nb", 0.5061, 0.1206, 0.7354], ["O", 0.1619, 0.3626, 0.3223], ["O", 0.6571, 0.9217, 0.6544], ["O", 0.4352, 0.2073, 0.5868], ["O", 0.8566, 0.8135, 0.793], ["O", 0.2995, 0.2006, 0.3162], ["N", 0.1449, 0.2354, 0.6888], ["Nb", 0.7948, 0.674, 0.4511], ["O", 0.3913, 0.0665, 0.7809], ["O", 0.5649, 0.5921, 0.7133], ["Nb", 0.9827, 0.3788, 0.8233], ["N", 0.5333, 0.1673, 0.3454], ["O", 0.094, 0.417, 0.7509], ["O", 0.9142, 0.6658, 0.4091], ["Nb", 0.6023, 0.8301, 0.8226], ["N", 0.0224, 0.1088, 0.3567], ["O", 0.0556, 0.0349, 0.2617], ["O", 0.5976, 0.672, 0.8131], ["O", 0.4814, 0.8173, 0.7731], ["O", 0.3435, 0.8062, 0.4713], ["Nb", 0.0577, 0.8037, 0.3748], ["O", 0.8121, 0.8602, 0.5669], ["O", 0.2933, 0.9191, 0.5777], ["O", 0.8809, 0.664, 0.6022], ["O", 0.4922, 0.2598, 0.4355], ["O", 0.4393, 0.6234, 0.5818], ["Nb", 0.5487, 0.9024, 0.7111], ["Nb", 0.6679, 0.146, 0.376], ["Nb", 0.9085, 0.2624, 0.4562], ["N", 0.9359, 0.4649, 0.5896], ["N", 0.6496, 0.0638, 0.7415], ["O", 0.6444, 0.1404, 0.2401], ["Nb", 0.4088, 0.5117, 0.5227], ["O", 0.5824, 0.6702, 0.5099], ["O", 0.1767, 0.9608, 0.3349], ["O", 0.8002, 0.1882, 0.5109], ["O", 0.5738, 0.9996, 0.8445], ["O", 0.2293, 0.4011, 0.2196], ["Nb", 0.4923, 0.0713, 0.2853], ["O", 0.6795, 0.1206, 0.6027], ["O", 0.1715, 0.8984, 0.2311], ["Nb", 0.2502, 0.0496, 0.5757], ["N", 0.6684, 0.4453, 0.6182], ["O", 0.857, 0.2463, 0.8616], ["O", 0.8215, 0.2083, 0.3287], ["O", 0.8974, 0.1022, 0.5939], ["O", 0.0033, 0.1505, 0.7834], ["O", 0.5604, 0.7868, 0.4237], ["N", 0.6004, 0.6733, 0.3044], ["O", 0.9727, 0.9331, 0.6361], ["O", 0.2372, 0.176, 0.4159], ["N", 0.7868, 0.9779, 0.2644], ["Nb", 0.5035, 0.3305, 0.639], ["Nb", 0.2898, 0.7297, 0.3086], ["N", 0.642, 0.5919, 0.4165], ["Nb", 0.5512, 0.5406, 0.3583], ["Nb", 0.7071, 0.6756, 0.7599], ["O", 0.1778, 0.5851, 0.2681], ["Nb", 0.4944, 0.2601, 0.5051], ["O", 0.1139, 0.5922, 0.6842], ["Nb", 0.8264, 0.7621, 0.6295], ["N", 0.509, 0.8673, 0.5629], ["O", 0.3344, 0.5278, 0.7687], ["O", 0.873, 0.2672, 0.7691], ["N", 0.8963, 0.2619, 0.6736], ["O", 0.851, 0.4508, 0.7056], ["Nb", 0.7959, 0.0974, 0.6446], ["O", 0.0792, 0.308, 0.424], ["Nb", 0.4182, 0.2712, 0.3692], ["Nb", 0.1607, 0.2624, 0.3792], ["O", 0.693, 0.9367, 0.5076], ["Nb", 0.2078, 0.3227, 0.62], ["O", 0.9368, 0.8336, 0.3359], ["N", 0.8358, 0.8462, 0.4538], ["N", 0.9174, 0.4843, 0.8173], ["Nb", 0.1265, 0.4095, 0.2615], ["O", 0.7944, 0.5944, 0.512], ["N", 0.6504, 0.2532, 0.7917], ["Nb", 0.2064, 0.0383, 0.2758], ["O", 0.8119, 0.7305, 0.6986], ["O", 0.4236, 0.7079, 0.8589], ["O", 0.8827, 0.055, 0.7025], ["O", 0.387, 0.1106, 0.2487], ["N", 0.3103, 0.1142, 0.5073], ["O", 0.6974, 0.8515, 0.7488], ["O", 0.6111, 0.0069, 0.3195], ["O", 0.0303, 0.0963, 0.4951], ["N", 0.1328, 0.9007, 0.4338], ["Nb", 0.7185, 0.1458, 0.8082], ["O", 0.6518, 0.8403, 0.8929], ["Nb", 0.7891, 0.1412, 0.2661], ["O", 0.523, 0.0926, 0.5132], ["O", 0.8001, 0.2898, 0.4159], ["Nb", 0.3904, 0.7064, 0.4318], ["Nb", 0.3409, 0.8159, 0.5434], ["N", 0.7518, 0.9017, 0.3588], ["Nb", 0.156, 0.0392, 0.4692], ["N", 0.4602, 0.3963, 0.5178], ["Nb", 0.2377, 0.595, 0.7294], ["N", 0.9496, 0.2764, 0.2372], ["O", 0.3593, 0.9119, 0.3038], ["N", 0.3817, 0.4044, 0.3776], ["N", 0.3883, 0.4149, 0.6398], ["O", 0.1359, 0.7278, 0.3437], ["Nb", 0.639, 0.0573, 0.5364], ["O", 0.8576, 0.0972, 0.4319], ["N", 0.4511, 0.7716, 0.2729], ["O", 0.0197, 0.41, 0.4965], ["O", 0.2315, 0.4076, 0.5488], ["O", 0.7182, 0.5319, 0.7778], ["Nb", 0.6181, 0.7844, 0.5605], ["N", 0.112, 0.4103, 0.6273], ["O", 0.3986, 0.6841, 0.6847], ["Nb", 0.1056, 0.4768, 0.5585], ["Nb", 0.8806, 0.9672, 0.7667], ["O", 0.4427, 0.9621, 0.692], ["Nb", 0.4819, 0.5991, 0.655], ["N", 0.779, 0.9965, 0.8219], ["N", 0.5127, 0.258, 0.6977], ["O", 0.2437, 0.044, 0.6555], ["O", 0.0436, 0.9846, 0.7369], ["O", 0.613, 0.0298, 0.4227], ["O", 0.3873, 0.45, 0.8675], ["Nb", 0.9217, 0.9727, 0.3177], ["N", 0.0909, 0.9474, 0.5409], ["Nb", 0.7824, 0.4209, 0.7702], ["N", 0.3246, 0.6737, 0.3682], ["Nb", 0.785, 0.4852, 0.5674], ["O", 0.2271, 0.674, 0.7804], ["N", 0.6437, 0.6993, 0.622], ["N", 0.2192, 0.6468, 0.5569], ["Nb", 0.1092, 0.058, 0.676], ["Nb", 0.97, 0.4431, 0.6577], ["O", 0.151, 0.4609, 0.8545], ["H", 0.2387, 0.8887, 0.2174], ["H", 0.4376, 0.6974, 0.251], ["H", 0.5505, 0.6231, 0.2735], ["H", 0.9592, 0.2548, 0.2007], ["H", 0.4891, 0.985, 0.84], ["H", 0.4698, 0.4627, 0.8606], ["H", 0.8187, 0.0232, 0.8566], ["H", 0.5806, 0.7797, 0.9123]]}, "structure_after_r2scan": {"lattice_angstrom": [[12.271, 0.0, 0.0], [-6.135, 10.627, 0.0], [0.0, 0.0, 26.669]], "sites_fractional": [["Mo", 0.1967, 0.6796, 0.061], ["Te", 0.8611, 0.346, 0.9922], ["Te", 0.86, 0.3456, 0.1281], ["Mo", 0.3603, 0.0099, 0.0608], ["Te", 0.0288, 0.6796, 0.9939], ["Te", 0.0274, 0.679, 0.1276], ["Mo", 0.1999, 0.179, 0.0602], ["Te", 0.8606, 0.8436, 0.9924], ["Te", 0.8621, 0.846, 0.1293], ["Mo", 0.3566, 0.5062, 0.0625], ["Te", 0.0285, 0.178, 0.9937], ["Te", 0.0289, 0.1765, 0.1249], ["Mo", 0.5281, 0.848, 0.0616], ["Te", 0.1955, 0.5123, 0.9935], ["Te", 0.1905, 0.5109, 0.1286], ["Mo", 0.5284, 0.3476, 0.0608], ["Te", 0.1956, 0.0113, 0.9927], ["Te", 0.196, 0.0128, 0.1285], ["Mo", 0.6984, 0.6789, 0.0617], ["Te", 0.3624, 0.3462, 0.993], ["Te", 0.3623, 0.3429, 0.1297], ["Mo", 0.8581, 0.0073, 0.06], ["Te", 0.5257, 0.6753, 0.9973], ["Te", 0.5276, 0.6777, 0.1285], ["Mo", 0.6971, 0.1791, 0.0604], ["Te", 0.3625, 0.8453, 0.993], ["Te", 0.3612, 0.8457, 0.1291], ["Mo", 0.8599, 0.5105, 0.0604], ["Te", 0.5283, 0.1789, 0.9939], ["Te", 0.5293, 0.1792, 0.1275], ["Mo", 0.0278, 0.8478, 0.0609], ["Te", 0.695, 0.5129, 0.993], ["Te", 0.6954, 0.5114, 0.129], ["Mo", 0.0264, 0.3471, 0.0602], ["Te", 0.6942, 0.0121, 0.9928], ["Te", 0.6967, 0.0132, 0.1285], ["Nb", 0.3141, 0.5421, 0.8343], ["N", 0.1352, 0.1545, 0.5921], ["Nb", 0.6466, 0.8594, 0.3067], ["Nb", 0.9705, 0.0183, 0.555], ["O", 0.5798, 0.4055, 0.3351], ["Nb", 0.9914, 0.2458, 0.7209], ["O", 0.6533, 0.3256, 0.5261], ["O", 0.349, 0.5543, 0.4594], ["Nb", 0.7461, 0.9126, 0.4314], ["Nb", 0.4908, 0.1237, 0.7358], ["O", 0.1676, 0.3804, 0.3267], ["O", 0.64, 0.9292, 0.6514], ["O", 0.4202, 0.2016, 0.5864], ["O", 0.8421, 0.8171, 0.7896], ["O", 0.3253, 0.1718, 0.3125], ["N", 0.1276, 0.2407, 0.6858], ["Nb", 0.772, 0.66, 0.4498], ["O", 0.3742, 0.0677, 0.7802], ["O", 0.5548, 0.5968, 0.7104], ["Nb", 0.9716, 0.3808, 0.8194], ["N", 0.5551, 0.166, 0.344], ["O", 0.0751, 0.42, 0.7468], ["O", 0.8943, 0.6454, 0.413], ["Nb", 0.5872, 0.8286, 0.8204], ["N", 0.0262, 0.116, 0.3433], ["O", 0.0732, 0.002, 0.2608], ["O", 0.5854, 0.6718, 0.8097], ["O", 0.4671, 0.8185, 0.7714], ["O", 0.3316, 0.8062, 0.4642], ["Nb", 0.039, 0.786, 0.3799], ["O", 0.8012, 0.8591, 0.5648], ["O", 0.2741, 0.9149, 0.5773], ["O", 0.8615, 0.6581, 0.5984], ["O", 0.4824, 0.2465, 0.4342], ["O", 0.433, 0.6263, 0.578], ["Nb", 0.5341, 0.9075, 0.7096], ["Nb", 0.6762, 0.1433, 0.3826], ["Nb", 0.9134, 0.2599, 0.4553], ["N", 0.9277, 0.4692, 0.5847], ["N", 0.634, 0.0645, 0.7416], ["O", 0.6637, 0.1154, 0.2471], ["Nb", 0.4011, 0.5108, 0.5202], ["O", 0.5785, 0.6678, 0.5066], ["O", 0.1631, 0.9454, 0.3424], ["O", 0.8076, 0.1836, 0.5085], ["O", 0.5579, 0.9993, 0.8428], ["O", 0.2714, 0.4207, 0.2293], ["Nb", 0.5026, 0.0348, 0.2904], ["O", 0.6742, 0.1224, 0.5901], ["O", 0.1862, 0.8478, 0.246], ["Nb", 0.2334, 0.0468, 0.5754], ["N", 0.6562, 0.4372, 0.6171], ["O", 0.8435, 0.2457, 0.8574], ["O", 0.8285, 0.212, 0.3306], ["O", 0.889, 0.1015, 0.5935], ["O", 0.981, 0.1588, 0.7807], ["O", 0.5604, 0.8043, 0.4218], ["N", 0.5661, 0.6653, 0.3021], ["O", 0.9598, 0.934, 0.6342], ["O", 0.2141, 0.1551, 0.4136], ["N", 0.8026, 0.9786, 0.2676], ["Nb", 0.4879, 0.3279, 0.6367], ["Nb", 0.2799, 0.741, 0.3136], ["N", 0.6241, 0.5945, 0.4104], ["Nb", 0.5342, 0.5286, 0.3525], ["Nb", 0.6986, 0.6759, 0.7579], ["O", 0.2014, 0.6039, 0.2656], ["Nb", 0.4775, 0.2513, 0.5048], ["O", 0.1021, 0.5956, 0.6783], ["Nb", 0.8155, 0.7614, 0.627], ["N", 0.5023, 0.8691, 0.5529], ["O", 0.3149, 0.5298, 0.7654], ["O", 0.8501, 0.2766, 0.7651], ["N", 0.8796, 0.2634, 0.6688], ["O", 0.8403, 0.4526, 0.7021], ["Nb", 0.7751, 0.1002, 0.6373], ["O", 0.0795, 0.2917, 0.4247], ["Nb", 0.4391, 0.2609, 0.3639], ["Nb", 0.163, 0.2598, 0.3761], ["O", 0.6936, 0.9348, 0.5035], ["Nb", 0.1959, 0.3238, 0.6176], ["O", 0.9288, 0.8164, 0.3383], ["N", 0.8348, 0.8372, 0.4549], ["N", 0.9081, 0.4876, 0.8149], ["Nb", 0.155, 0.4291, 0.2622], ["O", 0.7601, 0.577, 0.5108], ["N", 0.6332, 0.2538, 0.7925], ["Nb", 0.2212, 0.0028, 0.2813], ["O", 0.8001, 0.7298, 0.6961], ["O", 0.406, 0.7037, 0.8547], ["O", 0.867, 0.0576, 0.6996], ["O", 0.4, 0.0636, 0.249], ["N", 0.2916, 0.1136, 0.5075], ["O", 0.6829, 0.8551, 0.7458], ["O", 0.6191, 0.9912, 0.3419], ["O", 0.01, 0.0897, 0.4918], ["N", 0.1127, 0.8861, 0.4383], ["Nb", 0.7019, 0.1484, 0.8085], ["O", 0.6302, 0.8356, 0.8903], ["Nb", 0.8228, 0.1524, 0.269], ["O", 0.4834, 0.0678, 0.517], ["O", 0.8143, 0.3001, 0.417], ["Nb", 0.3899, 0.7107, 0.429], ["Nb", 0.3339, 0.8298, 0.5366], ["N", 0.7572, 0.8795, 0.358], ["Nb", 0.1379, 0.0326, 0.4682], ["N", 0.4515, 0.3919, 0.516], ["Nb", 0.224, 0.6009, 0.7252], ["N", 0.9823, 0.2869, 0.2383], ["O", 0.3538, 0.9191, 0.3284], ["N", 0.3744, 0.3808, 0.3714], ["N", 0.3779, 0.4169, 0.6367], ["O", 0.1238, 0.7124, 0.3495], ["Nb", 0.6236, 0.0531, 0.5219], ["O", 0.8355, 0.0913, 0.4209], ["N", 0.4645, 0.829, 0.2766], ["O", 0.0248, 0.4133, 0.4933], ["O", 0.2266, 0.4147, 0.5465], ["O", 0.7131, 0.5343, 0.7731], ["Nb", 0.6101, 0.7842, 0.5559], ["N", 0.1029, 0.4161, 0.6233], ["O", 0.3874, 0.6871, 0.6815], ["Nb", 0.1026, 0.4872, 0.5549], ["Nb", 0.862, 0.9725, 0.7639], ["O", 0.4266, 0.9663, 0.6921], ["Nb", 0.471, 0.6017, 0.6527], ["N", 0.7628, 0.9956, 0.8206], ["N", 0.4988, 0.2614, 0.6967], ["O", 0.2272, 0.0512, 0.6549], ["O", 0.0296, 0.9948, 0.7373], ["O", 0.611, 0.068, 0.4435], ["O", 0.3779, 0.4459, 0.8638], ["Nb", 0.9354, 0.9659, 0.3105], ["N", 0.0729, 0.9434, 0.5415], ["Nb", 0.7744, 0.4172, 0.7672], ["N", 0.3293, 0.6715, 0.3643], ["Nb", 0.7674, 0.4753, 0.5645], ["O", 0.2129, 0.6888, 0.7718], ["N", 0.6344, 0.7047, 0.6204], ["N", 0.2196, 0.6584, 0.5514], ["Nb", 0.0903, 0.0617, 0.6752], ["Nb", 0.9582, 0.4467, 0.6528], ["O", 0.1392, 0.4605, 0.8499], ["H", 0.2383, 0.8499, 0.2184], ["H", 0.453, 0.7705, 0.2467], ["H", 0.5017, 0.6281, 0.2735], ["H", 0.9945, 0.2574, 0.2037], ["H", 0.4718, 0.9805, 0.8376], ["H", 0.4661, 0.4733, 0.8675], ["H", 0.8039, 0.025, 0.8549], ["H", 0.5621, 0.7831, 0.9129]]}, "definitions": "The barrier for holes is the channel's valence edge less the insulator's, and that for electrons is the insulator's conduction edge less the channel's. By our own rule, the glass's valence edge passes over one filled level for every 20 anions, which in oxides usually puts it 0.2 to 0.7 eV under the highest, and with nitrogen can put it further. Its conduction edge passes over up to as many empty levels that are spread over fewer than ten atoms.", "run_times": ["r²SCAN and HSE06 on the channel in our DFT code, 2 runs (3 to 12 atoms): 17 to 235 s each on 16 vCPUs (AMD EPYC, Intel Xeon).", "melt, quench and vibrations of the glass with PET-MAD, 6 runs (102 atoms): 967 to 1,585 s each on 4 vCPUs (AMD EPYC, Intel Xeon).", "r²SCAN relaxation of the glass in our DFT code, 6 runs (102 atoms): 136 to 446 s each on 16 vCPUs (AMD EPYC).", "levels of the glass in our DFT code, once with HSE06 and twice with dielectric-dependent PBE0, 6 runs (102 atoms): 248 to 392 s each on 16 vCPUs (AMD EPYC).", "melt and quench of the film with PET-MAD, 16 runs (151 atoms): 1,880 to 4,474 s each on 4 vCPUs (AMD EPYC).", "relaxation of the sheet on the film with PET-MAD and D3, 16 runs (187 atoms): 391 to 806 s each on 4 vCPUs (AMD EPYC).", "r²SCAN+rVV10 relaxation of the stack in our DFT code, 16 runs (187 atoms): 112 to 681 s each on 16 vCPUs (AMD EPYC, Intel Xeon)."]}